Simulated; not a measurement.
{"formula": "AlSe", "space_group": "R-3m", "property": "one free layer's structure and bands, and the energy to peel it off the crystal", "method": {"name": "r²SCAN+rVV10, with HSE06 for the gap that is marked so", "program": "dft", "known_error": "In our tests its exfoliation energies lay within the wide scatter of measurements for three crystals and 35% under the one measurement for a fourth, the gaps of 11 monolayers were on average a fifth narrower than tunnelling spectra give on a substrate (which itself narrows them), and the ionisation energies of three dichalcogenides were within 0.15 eV of the usual values on a substrate, so that with the narrow gaps their affinities came out 0.4 to 0.6 eV too large, while wide-gap BN's ionisation energy was 1.5 eV too small. Those tests were all without HSE06."}, "notes": ["The layer's values leave out spin–orbit coupling.", "The shortest contact between the crystal's layers is Se–Se.", "The layer was relaxed with about 14 Å of vacuum between its images, keeping its symmetry, and wasn't tested for distortions or unstable vibrations. Its cell is converged to about 0.3% by its stress, with any steps made between relaxations in fixed cells.", "The space group and the ground state are the bulk crystal's, as are the sizes of the errors in the later notes, though their warnings about the method hold for the layer too.", "The remaining notes are on the crystal's structure and ground state.", "The gap in r²SCAN+rVV10 is typically 20 to 30% too narrow, by our tests."], "caution": "Some of these results are doubtful; see the notes after them.", "values": {"exfoliation_energy_meV_per_Å2": 14.5, "exfoliation_energy_meV_per_atom": 44, "layer_band_gap_eV": 2.41, "layer_gap_is_direct": false, "layer_least_direct_gap_eV": 3.06, "layer_valence_top_at": "a point 0.3 of the way from Γ to K", "layer_conduction_bottom_at": "M", "layer_band_gap_hse06_eV": 2.83, "layer_ionisation_energy_eV": 6.03, "layer_electron_affinity_eV": 3.62, "layer_magnetic_order": "none", "layer_thickness_between_outermost_nuclei_Å": 4.85, "layer_strain_when_freed_percent": 0.0, "layer_spacing_in_the_crystal_Å": 8.2, "shortest_contact_between_layers_Å": 3.99}, "structure": {"free_layer": {"layer_group_in_its_standard_setting": "p-3m1", "cell": {"a": 3.758, "b": 3.758, "gamma": 120.0}, "columns": ["element", "x", "y", "height_Å"], "atoms": [["Al", 0.0, 0.0, -1.284], ["Al", 0.0, 0.0, 1.284], ["Se", 0.3333, 0.6667, -2.423], ["Se", 0.6667, 0.3333, 2.423]], "relaxed_in": "r²SCAN+rVV10"}, "bulk_crystal": {"cell": {"a": 3.758, "c": 24.601}, "sites": [["Al", "6c", 0, 0, 0.0522], ["Se", "6c", 0, 0, 0.2348]], "relaxed_in": "r²SCAN+rVV10", "starting_structure": "a guess, made by putting other elements into a known structure and scaling its cell"}}, "ground_state": {"method": "r²SCAN+rVV10", "program": "dft", "energy_above_hull_meV_per_atom": 17, "magnetic_order": "none"}, "notes_on_the_results": {"notes": ["Where the edges lie is less sure than the gap, since other valleys may come close.", "In HSE06, by the DFT code, at the same positions and without spin–orbit coupling, the layer's gap is 2.83 eV, indirect by 0.67 eV. The crystal's gap in HSE06 is 1.83 eV.", "The remaining notes are on the crystal's structure and ground state.", "The crystal's relaxation moved far from the starting structure.", "Another structure of this formula, one built by analogy with a form of GaSe, in space group R3m, lies 5 meV per atom below the crystal."]}, "run_times": {"this_property": ["r²SCAN+rVV10 single point, 5 runs (4 atoms): from 7 s to 11 s (both of those: 144 k-points) on 4 vCPUs (Intel Xeon), summing to 44 s.", "r²SCAN+rVV10 relaxation in a fixed cell, 2 runs (4 atoms, 36 k-points, cell with vacuum): 14 s (2 steps) and 19 s (5 steps) on 4 vCPUs (Intel Xeon).", "r²SCAN+rVV10 single point with band energies, 3 runs (4 atoms, 36 k-points, cell with vacuum): from 5 s (bands at 26 k-points) to 18 s (bands at 39 k-points) on 4 vCPUs (Intel Xeon), summing to 34 s.", "HSE06 single point with band energies, 2 runs (4 atoms, bands at 2 k-points): 9 s (36 k-points, cell with vacuum) and 12 s (196 k-points) on 16 vCPUs.", "Together these used 13 vCPU-minutes."]}}